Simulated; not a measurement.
{"formula": "Ni5Rh2Zn", "space_group": "Fmmm", "property": "plasma frequency and Fermi velocity", "method": {"name": "r²SCAN", "program": "The DFT code and BoltzTraP2 26.3.1", "known_error": "In our tests on 28 metals, its plasma frequencies missed the measured ones by 13% in the median and were mostly too high, most of all in the magnets Fe and FeSn, at 1.7 and 2.6 times the measured."}, "notes": ["BoltzTraP2 interpolated the bands from 2552 irreducible k-points. The sums over the Fermi surface are at 300 K, without spin–orbit coupling. The plasma frequency is Drude's, unscreened. All electrons are taken to have one mean free path λ, which isn't calculated. Correlations that make electrons heavier are left out.", "These are the figures of the magnetic order that is given, and can change much with that order.", "The remaining notes are on the crystal's structure and ground state.", "r²SCAN can give a metal moments that are too large, or that the real one lacks, and can choose the wrong order."], "caution": "The crystal's structure or ground state is in some doubt; see the notes after the results.", "values": {"plasma_frequency_eV": 5.18, "rms_fermi_velocity_1e5_m_per_s": 4.16, "resistivity_times_mean_free_path_1e-16_ohm_m2": 9.3, "lowest_plasma_frequency_eV": 4.99, "highest_plasma_frequency_eV": 5.28, "resistivity_times_mean_free_path_along_best_axis_1e-16_ohm_m2": 8.19, "resistivity_times_mean_free_path_along_worst_axis_1e-16_ohm_m2": 11.7, "spin_polarisation_of_current_percent": 46}, "structure": {"cell": {"a": 5.157, "b": 7.193, "c": 10.162}, "sites": [["Ni", "4a", 0, 0, 0], ["Ni", "16j", 0.25, 0.25, 0.1232], ["Rh", "8i", 0, 0, 0.2447], ["Zn", "4b", 0, 0, 0.5]], "relaxed_in": "r²SCAN", "starting_structure": "a calculated one from the Alexandria database"}, "ground_state": {"method": "r²SCAN", "program": "dft", "energy_above_hull_meV_per_atom": 60, "magnetic_order": "ferromagnetic"}, "notes_on_the_results": {"notes": ["The plasma frequency is 5.28 eV along a, 5.26 along b and 4.99 along c, with a root mean square of 5.18.", "The resistivity times λ is 8.19 × 10⁻¹⁶ Ω m² along a, 8.70 along b and 11.7 along c, with a harmonic mean of 9.30.", "The mean plasma frequency is 4.42 eV for the majority spin and 2.70 eV for the minority spin, which add in squares. In these sums the two spins have 0.20 and 0.50 states per eV and atom, with root-mean-square velocities of 6.59 and 2.58 × 10⁵ m/s. With one relaxation time, the current's spin polarisation is 46%, in favour of the majority spin.", "The remaining notes are on the crystal's structure and ground state.", "The ground state leaves out spin–orbit coupling, which is strong on Rh, and can change or remove the moments, and with them the order and any gap."]}, "run_times": {"this_property": ["r²SCAN single point with band energies, 12 runs (8 atoms, 1,024 k-points, spin-polarised): from 22 s to 34 s (both of those: bands at 510 k-points) on 16 vCPUs (AMD EPYC), summing to 5.8 min.", "BoltzTraP2, band interpolation and Boltzmann transport, 4 runs (8 atoms): from 21 s (16 bands, 175 irreducible k-points) to 72 s (16 bands, 2,552 irreducible k-points) on 4 vCPUs (AMD EPYC), summing to 2.4 min.", "Together these used 1.7 vCPU-hours."]}}